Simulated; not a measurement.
{"formula": "NbIrAl2", "space_group": "P4/mmm", "property": "plasma frequency and Fermi velocity", "method": {"name": "r²SCAN", "program": "The DFT code and BoltzTraP2 26.3.1", "known_error": "In our tests on 28 metals, its plasma frequencies missed the measured ones by 13% in the median and were mostly too high, most of all in the magnets Fe and FeSn, at 1.7 and 2.6 times the measured."}, "notes": ["BoltzTraP2 interpolated the bands from 312 irreducible k-points. The sums over the Fermi surface are at 300 K, without spin–orbit coupling. The plasma frequency is Drude's, unscreened. All electrons are taken to have one mean free path λ, which isn't calculated. Correlations that make electrons heavier are left out."], "structure": {"cell": {"a": 2.934, "c": 6.979}, "sites": [["Nb", "1a", 0, 0, 0], ["Ir", "1b", 0, 0, 0.5], ["Al", "2h", 0.5, 0.5, 0.2819]], "relaxed_in": "r²SCAN", "starting_structure": "a calculated one from the Alexandria database"}, "values": {"plasma_frequency_eV": 5.03, "rms_fermi_velocity_1e5_m_per_s": 7.45, "resistivity_times_mean_free_path_1e-16_ohm_m2": 15.0, "lowest_plasma_frequency_eV": 4.97, "highest_plasma_frequency_eV": 5.16, "resistivity_times_mean_free_path_along_best_axis_1e-16_ohm_m2": 14.5, "resistivity_times_mean_free_path_along_worst_axis_1e-16_ohm_m2": 15.2}, "ground_state": {"method": "r²SCAN", "program": "dft", "energy_above_hull_meV_per_atom": 70, "magnetic_order": "none"}, "notes_on_the_results": {"notes": ["The plasma frequency is 4.97 eV in the ab plane and 5.16 along c, with a root mean square of 5.03. On their own k-mesh, these sums have 0.26 states per eV and atom at the Fermi level.", "The resistivity times λ is 15.2 × 10⁻¹⁶ Ω m² in the ab plane and 14.5 along c, with a harmonic mean of 15.0."]}, "run_times": {"this_property": ["r²SCAN single point with band energies, 3 runs (4 atoms, 726 k-points): from 8 s (bands at 126 k-points) to 9 s (bands at 312 k-points) on 4 vCPUs (AMD EPYC), summing to 25 s.", "BoltzTraP2, band interpolation and Boltzmann transport, 2 runs (4 atoms, 4 bands): 9 s (126 irreducible k-points) and 10 s (312 irreducible k-points) on 4 vCPUs (AMD EPYC).", "Together these used 2.9 vCPU-minutes."]}}